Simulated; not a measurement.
{"formula": "CaAuGa", "space_group": "Pnma", "property": "vacancy", "of": {"defect": "Au vacancy", "charge": 0}, "method": {"name": "r²SCAN supercell, relaxed in a fixed cell", "program": "dft", "known_error": "In 25 pure metals the vacancy's energy was 0.3 eV from the measured one on average and up to 1.1 eV off; no alloy or metallic compound was checked, and of magnetic compounds only two oxides, whose O vacancies were 0.3 and 0.9 eV too high."}, "notes": ["It is in a supercell of 48 atoms that repeats every 10.6 Å.", "Its cell was run without spin, so no moment was looked for.", "In the compound the chemical potential of Au is at most its element's, and wherever it is lower, the vacancy costs less by as much.", "The values leave out spin–orbit coupling.", "The remaining notes are on the crystal's structure and ground state.", "A real form can lie above another if it is made at high pressure or temperature. DFT can also misrank two forms, as r²SCAN puts rutile above anatase, and hcp Co above bcc."], "caution": "The crystal's structure or ground state is in some doubt; see the notes after the results.", "values": {"formation_energy_with_its_atom_put_in_its_element_eV": 2.16, "the_same_with_no_atom_moved_eV": 2.24, "element_as": "fcc Au (space group Fm-3m)", "change_of_net_moment_muB": null}, "structure": {"cell": {"a": 7.298, "b": 4.548, "c": 7.666}, "sites": [["Ca", "4c", 0.0062, 0.25, 0.1994], ["Au", "4c", 0.2956, 0.25, 0.907], ["Ga", "4c", 0.1802, 0.25, 0.5802]], "relaxed_in": "r²SCAN", "starting_structure": "a measured one from the Crystallography Open Database"}, "ground_state": {"method": "r²SCAN", "program": "dft", "energy_above_hull_meV_per_atom": 7, "magnetic_order": "none"}, "notes_on_the_results": {"notes": ["Relaxing moves the nearest atoms: 4 Ga by 0.05 Å outwards on average; 3 Ca by 0.07 Å inwards on average.", "A learned potential (PET-OMat) gave DFT its first guess, and found no other low minimum by pushing the atoms around this vacancy.", "The remaining notes are on the crystal's structure and ground state.", "The crystal lies 7 meV per atom above another structure of this formula, one built by analogy with a form of AcAuGa, in space group Imm2."]}, "run_times": {"this_property": ["The learned potential PET-OMat, relaxations of a supercell with a vacancy (47 atoms, 1 defect position): 22 s on 16 vCPUs (Intel Xeon).", "r²SCAN relaxation in a fixed cell, 2 runs (16 k-points, 4 steps): 42 s (48 atoms) and 43 s (47 atoms) on 16 vCPUs (AMD EPYC).", "r²SCAN single point, 3 runs: from 19 s (12 atoms, 576 k-points) to 3.1 min (47 atoms, 144 k-points) on 16 vCPUs (AMD EPYC), summing to 3.9 min.", "r²SCAN single point (12 atoms, 64 k-points): 16 s on 4 vCPUs (AMD EPYC).", "Together these used 93 vCPU-minutes.", "Its runs, timed or not, include those on the perfect crystal, but not any shared ones behind its element's energy."]}}